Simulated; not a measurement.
{"formula": "Ra2CrUO6", "space_group": "Fm-3m", "property": "relaxed structure and formation energy", "method": {"name": "r²SCAN+U (U = 1 eV on Cr and 1 eV on uranium)", "program": "dft", "known_error": "On oxides and halides of Ce and uranium in our tests, it missed measured formation enthalpies by 0.04 eV per atom on average."}, "notes": ["DFT took every step of the relaxation. No distortion of lower symmetry was looked for, except any that an order of spins or orbitals brings, so the crystal may be unstable against one.", "The values with spin–orbit coupling rest on a further run, with no atom moved and the spins started along c. All the others leave it out.", "The hull is built from a list of measured and predicted phases of these elements, in the same method. Most of those were relaxed by a learned potential and then loosely by DFT, which in a few left the potential's cell as it was.", "The energies of the metals with a U, and of O₂, F₂ and Cl₂, each have a shift that is fitted to measured formation enthalpies.", "The formation energy is relative to bcc Ra, Cr's fitted energy, uranium's fitted energy and O₂'s fitted energy.", "Our list of phases has no other structure of this formula, so none was compared.", "Nearly all the compounds of Ra from which the hull is built are copies of like elements' compounds, so a missing competing phase is likelier than usual.", "The moments on uranium are the spins alone, without the orbital moment, which opposes the spin and is usually as large or larger. The real moments on uranium, and their order, may be quite different, or they may vanish.", "Radium and uranium have no stable isotopes, so this crystal is radioactive.", "The formation energy isn't corrected for spin–orbit coupling.", "In our tests on oxides, the gap in r²SCAN with a U missed measured ones by 0.5 eV on average, and was about as often too wide as too narrow.", "With spin–orbit coupling a gap in r²SCAN+U is usually too narrow, so it needn't be nearer the real one than the gap without.", "r²SCAN+U can choose the wrong magnetic order, or give one to a crystal that really has none."], "caution": "Some of these results are doubtful; see the notes after them.", "values": {"formation_energy_eV_per_atom": -3.139, "energy_above_hull_meV_per_atom": 0, "band_gap_eV": 2.65, "gap_is_direct": false, "least_direct_gap_eV": 2.68, "density_g_per_cm3": 9.33, "volume_Å3_per_atom": 14.91, "magnetic_order": "ferrimagnetic", "kind_of_order_is_decided_in_this_method": false, "net_moment_μB_per_formula_unit": 2.0, "band_gap_with_spin_orbit_eV": 2.34, "dimensions_of_bonding": 3, "is_polar": false, "nearest_neighbours_Å": {"Cr–O": 2.05, "U–O": 2.16, "Ra–O": 2.98}, "neighbours": {"Ra": "12 O at 2.98 Å [RaO₁₂ cuboctahedron]", "Cr": "6 O at 2.05 Å [CrO₆ octahedron]", "U": "6 O at 2.16 Å [UO₆ octahedron]", "O": "1 Cr at 2.05 Å, 1 U at 2.16 Å and 4 Ra at 2.98 Å"}, "shortest_distances_of_other_pairs_Å": {"Ra–Cr": 3.65, "Ra–U": 3.65}, "lowest_mixture_of_other_formulas": [{"formula": "RaCr2O4", "space_group": "Pmmn", "share_of_atoms": 0.35, "formation_energy_eV_per_atom": -2.54, "structure_is_by_analogy": true}, {"formula": "Ra2U2O7", "space_group": "Imma", "share_of_atoms": 0.275, "formation_energy_eV_per_atom": -3.47, "structure_is_by_analogy": true}, {"formula": "Ra17U11O42", "space_group": "P-1", "share_of_atoms": 0.219, "formation_energy_eV_per_atom": -3.324, "structure_is_by_analogy": true}, {"formula": "Ra3UO6", "space_group": "P2_1/c", "share_of_atoms": 0.156, "formation_energy_eV_per_atom": -3.179, "structure_is_by_analogy": true}], "energy_above_that_mixture_meV_per_atom": -72}, "structure": {"cell": {"a": 8.418}, "sites": [["Ra", "8c", 0.25, 0.25, 0.25], ["Cr", "4a", 0, 0, 0], ["U", "4b", 0.5, 0.5, 0.5], ["O", "24e", 0.2429, 0, 0]], "relaxed_in": "r²SCAN+U (U = 1 eV on Cr and 1 eV on uranium)", "before_relaxation": {"source": "a guess, made by putting other elements into another crystal's structure, with its cell estimated from like compounds, by learned potentials and a fit to DFT's volumes", "space_group": "Fm-3m", "cell": {"a": 8.432}, "sites": [["Ra", "8c", 0.25, 0.25, 0.25], ["Cr", "4a", 0, 0, 0], ["U", "4b", 0.5, 0.5, 0.5], ["O", "24e", 0.2419, 0, 0]]}}, "notes_on_the_results": {"notes": ["Through its 12 O, Ra shares faces with 6 Ra, 4 Cr and 4 U, and corners with 12 Ra. Through its 6 O, Cr shares faces with 8 Ra, and corners with 6 U. Through its 6 O, U shares faces with 8 Ra, and corners with 6 Cr.", "The relaxed crystal is itself among the listed phases, one built by analogy with a form of Ba₂CrUO₆.", "The magnetic order is undecided, since the lowest states are too close to rank with confidence.", "The gap depends on the order: in r²SCAN+U and on the same k-points, another state, with opposed spins and no net moment, has a gap that is 0.30 eV narrower.", "Occupations of the d and f shells' natural orbitals, out of 1 for each spin, with U = 1 eV on Cr and 1 eV on uranium: Cr, majority 0.98 × 3, 0.31 × 2 and minority 0.23 × 2, 0.09 × 3; U, majority 1.00, 0.22 × 3, 0.09 × 3 and minority 0.17 × 3, 0.10 × 3, 0.01. These 5f orbitals are found without spin–orbit coupling, which would mix them, so the real states are combinations of them.", "The electrons with a U may settle in several states, and this is the lowest that a search found in this cell.", "The band gap is indirect, from W to L. Both edges of the gap belong to the minority spin. The least direct gap within one spin lies at L."]}, "run_times": {"relaxation_and_ground_state": ["r²SCAN+U single point, 13 runs: from 15 s (10 atoms, 4×4×4 k-mesh, light settings) to 94 s (20 atoms, 32 k-points, spin-polarised, light settings) on 4 vCPUs (Intel Xeon), summing to 8.6 min.", "r²SCAN+U single point (20 atoms, 216 k-points, spin-polarised): 38 s on 16 vCPUs (Intel Xeon).", "r²SCAN+U search for the lowest filling of the orbitals, 2 runs (10 atoms, 16 k-points, spin-polarised, light settings): 13 to 48 s each on 4 vCPUs (Intel Xeon).", "r²SCAN+U relaxation (10 atoms, 4×4×4 k-mesh, spin-polarised, 6 steps): 1.9 min on 4 vCPUs (Intel Xeon).", "r²SCAN+U single point with band energies, 3 runs (10 atoms, spin-polarised): from 34 s (4×4×4 k-mesh, bands at 17 k-points) to 65 s (432 k-points, bands at 35 k-points) on 4 vCPUs (Intel Xeon), summing to 2.5 min.", "r²SCAN+U+SOC single point with band energies (10 atoms, 4×4×4 k-mesh, bands at 17 k-points): 2.7 min on 4 vCPUs (Intel Xeon).", "r²SCAN+U+SOC single point with band energies (10 atoms, 4×4×4 k-mesh, with a search for the band edges over many further k-points): 2.5 min on 16 vCPUs (Intel Xeon).", "Together these used 2.0 vCPU-hours."]}}